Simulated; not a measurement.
{"formula": "AgFeS2", "space_group": "I-42d", "property": "phonon spectrum", "method": {"name": "harmonic phonons by finite displacements in r²SCAN", "program": "The DFT code for the forces and phonopy 4.13 for the interpolation, with our own scripts for the force constants and sums", "known_error": "In our tests of r²SCAN on magnetic insulators, mostly with a U, the highest optical frequency at Γ, without any longitudinal shift, was typically 1% from the measured one and at worst 35% (17 crystals), and the entropy, which lacks the spins' part, up to 22% too low (4)."}, "notes": ["The force constants are from frozen waves at 4 distinct wavevectors, on a superlattice that is at least 11 Å across.", "The LO–TO splitting is from Born charges and ε∞ found by perturbation theory with PBEsol+U, on the crystal as relaxed in PBEsol+U, with a U of 3.5 eV on Fe, so the longitudinal modes and the highest frequency are less sure than the rest.", "The optical frequencies at Γ are without the shift of the longitudinal modes.", "The sums over the modes are given whether or not the crystal survives to each temperature, and leave out anharmonicity, thermal expansion and the spins' part.", "An instability between the calculated wavevectors could be missed, as could a weak one to a uniform strain.", "The Debye temperature is that of a Debye spectrum with the same mean frequency, and can lie far from the usual one, which rests on the sound waves.", "The dispersion's lines are in the reciprocal axes of the conventional cell, and run from Γ up to the wave that doubles the primitive cell. A point with * is interpolated, which is least sure for the lowest branches, and can make a real mode imaginary. At ζ = 0 the longitudinal modes have their shift for that direction.", "Wavevectors q are in the reciprocal axes of the conventional cell.", "The remaining notes are on the crystal's structure and ground state.", "r²SCAN's large moments can open a gap in a chalcogenide or pnictide of Fe, Co or Ni that is really a metal, as FeSe is, though a real gap may also be over twice as wide.", "r²SCAN can choose the wrong magnetic order, or give one to a crystal that really has none."], "values": {"has_imaginary_modes": false, "highest_frequency_cm-1": 395, "optical_frequencies_at_gamma_cm-1": [40, 40, 53, 64, 96, 96, 163, 163, 182, 208, 208, 208, 232, 270, 307, 308, 308, 351, 359, 359, 368], "highest_longitudinal_frequency_at_gamma_cm-1": 395, "frequencies_at_zone_boundary_cm-1": {"q = (1/2, 0, 1/2)": [34, 35, 49, 56, 61, 69, 84, 99, 124, 145, 156, 166, 193, 213, 219, 225, 265, 292, 313, 323, 362, 363, 367, 377], "q = (0, 0, 1)": [36, 36, 50, 50, 50, 50, 97, 97, 139, 139, 161, 161, 208, 208, 211, 211, 288, 288, 313, 313, 361, 361, 379, 379], "q = (1/2, 1/2, 0)": [38, 38, 44, 44, 50, 50, 92, 92, 136, 136, 166, 166, 205, 205, 219, 219, 277, 277, 322, 322, 365, 365, 370, 370]}, "dispersion_cm-1": {"(ζ, 0, 0)": {"ζ = 0": [0, 0, 0, 40, 41, 53, 64, 96, 97, 163, 163, 182, 208, 208, 209, 232, 270, 307, 308, 317, 351, 359, 368, 378], "ζ = 1/4*": [26, 27, 40, 47, 55, 61, 73, 94, 96, 156, 161, 176, 197, 211, 218, 229, 267, 302, 308, 322, 356, 361, 367, 377], "ζ = 1/2*": [34, 41, 47, 55, 62, 69, 87, 98, 116, 145, 156, 169, 191, 214, 219, 225, 265, 293, 309, 326, 361, 363, 369, 375], "ζ = 3/4*": [36, 45, 46, 54, 55, 59, 93, 99, 136, 141, 157, 163, 197, 211, 214, 220, 276, 289, 312, 322, 361, 364, 374, 376], "ζ = 1": [36, 36, 50, 50, 50, 50, 97, 97, 139, 139, 161, 161, 208, 208, 211, 211, 288, 288, 313, 313, 361, 361, 379, 379]}, "(ζ, ζ, 0)": {"ζ = 0": [0, 0, 0, 40, 41, 53, 64, 96, 97, 163, 163, 182, 208, 208, 209, 232, 270, 307, 308, 317, 351, 359, 368, 378], "ζ = 1/8*": [17, 22, 38, 42, 45, 56, 69, 95, 96, 159, 162, 179, 200, 210, 217, 230, 268, 303, 309, 319, 354, 360, 367, 377], "ζ = 1/4*": [32, 36, 39, 43, 61, 68, 81, 94, 100, 151, 161, 173, 195, 212, 221, 226, 267, 295, 313, 322, 359, 363, 366, 376], "ζ = 3/8*": [38, 40, 41, 43, 55, 59, 90, 92, 122, 143, 162, 169, 196, 214, 219, 221, 269, 286, 318, 324, 363, 365, 366, 373], "ζ = 1/2": [38, 38, 44, 44, 50, 50, 92, 92, 136, 136, 166, 166, 205, 205, 219, 219, 277, 277, 322, 322, 365, 365, 370, 370]}, "(0, 0, ζ)": {"ζ = 0": [0, 0, 0, 40, 40, 53, 64, 96, 96, 163, 163, 182, 208, 208, 214, 232, 270, 307, 308, 308, 351, 359, 359, 395], "ζ = 1/4*": [15, 15, 31, 42, 42, 53, 68, 96, 96, 162, 162, 180, 208, 208, 212, 230, 272, 304, 309, 309, 355, 359, 359, 394], "ζ = 1/2*": [27, 27, 44, 44, 47, 52, 87, 97, 97, 162, 162, 172, 208, 208, 210, 224, 277, 298, 311, 311, 360, 360, 363, 390], "ζ = 3/4*": [34, 34, 48, 48, 50, 51, 97, 97, 115, 158, 161, 161, 208, 208, 209, 217, 283, 293, 312, 312, 361, 361, 371, 385], "ζ = 1": [36, 36, 50, 50, 50, 50, 97, 97, 139, 139, 161, 161, 208, 208, 211, 211, 288, 288, 313, 313, 361, 361, 379, 379]}}, "density_of_states": {"bin_width_cm-1": 20, "percent_of_modes": [0, 8, 14, 3, 8, 1, 3, 6, 7, 3, 9, 5, 0, 4, 4, 5, 4, 1, 15, 1]}, "mean_frequency_cm-1": 190, "mean_frequency_by_element_cm-1": {"Ag": 70, "Fe": 200, "S": 246}, "debye_temperature_of_the_mean_frequency_K": 365, "widest_gap_cm-1": 33, "branch_groups": [{"branches": 12, "range_cm-1": [0, 182], "kinetic_energy_percent": {"Ag": 47, "Fe": 30, "S": 23}}, {"branches": 4, "range_cm-1": [191, 232], "kinetic_energy_percent": {"S": 87}}, {"branches": 4, "range_cm-1": [265, 326], "kinetic_energy_percent": {"S": 70, "Fe": 29}}, {"branches": 4, "range_cm-1": [351, 395], "kinetic_energy_percent": {"S": 74, "Fe": 26}}], "zero_point_energy_meV_per_atom": 35.4, "vibrational_free_energy_meV_per_atom": {"50 K": 34, "100 K": 29, "200 K": 8, "298 K": -23, "600 K": -160, "1000 K": -401}, "vibrational_entropy_J_per_K_mol_atoms": {"50 K": 6.1, "100 K": 13.7, "200 K": 26.0, "298 K": 34.7, "600 K": 51.3, "1000 K": 63.9}, "isochoric_heat_capacity_J_per_K_mol_atoms": {"50 K": 8.1, "100 K": 14.4, "200 K": 20.7, "298 K": 22.8, "600 K": 24.4, "1000 K": 24.7}, "isochoric_specific_heat_at_298_K_J_per_g_K": 0.4, "mean_on_site_force_constant_N_per_m": {"Ag": 47, "Fe": 173, "S": 132}, "rms_displacement_along_one_axis_at_298_K_Å": {"Ag": 0.172, "Fe": 0.113, "S": 0.125}, "rms_displacement_along_one_axis_at_0_K_Å": {"Ag": 0.055, "Fe": 0.048, "S": 0.055}, "rms_displacement_by_axis_at_298_K_Å": {"Ag": {"c": 0.191, "perpendicular to c": 0.161}, "Fe": {"c": 0.112, "perpendicular to c": 0.113}, "S": {"c": 0.129, "perpendicular to c": 0.123}}}, "structure": {"cell": {"a": 5.653, "c": 10.398}, "sites": [["Ag", "4a", 0, 0, 0], ["Fe", "4b", 0, 0, 0.5], ["S", "8d", 0.2947, 0.25, 0.125]], "relaxed_in": "r²SCAN", "starting_structure": "a measured one from the Crystallography Open Database"}, "ground_state": {"method": "r²SCAN", "program": "dft", "energy_above_hull_meV_per_atom": 0, "magnetic_order": "antiferromagnetic"}, "notes_on_the_results": {"notes": ["The zone's boundary is listed only where a wave doubles the cell. The softest mode there has 71% of its kinetic energy on Ag, 17% on S and 12% on Fe. Ag moves furthest.", "The forces are those of its calculated antiferromagnetic order at 0 K."]}, "run_times": {"this_property": ["r²SCAN single point, 32 runs (spin-polarised): from 19 s (8 atoms, 8×8×8 k-mesh) to 1.7 min (16 atoms, 256 k-points) on 16 vCPUs (AMD EPYC), summing to 37 min.", "PBEsol+U single point, 2 runs (8 atoms, spin-polarised): 5 s (75 k-points) and 9 s (245 k-points) on 4 vCPUs (Intel Xeon 6975P-C).", "PBEsol+U relaxation (8 atoms, 75 k-points, spin-polarised, 5 steps): 15 s on 4 vCPUs (Intel Xeon Platinum 8124M).", "PBEsol+U single point with band energies (8 atoms, 245 k-points, bands at 85 k-points, spin-polarised): 9 s on 16 vCPUs (AMD EPYC).", "PBEsol+U single point with band energies (8 atoms, 245 k-points, bands at 46 k-points, spin-polarised): 21 s on 4 vCPUs (Intel Xeon Platinum 8488C).", "PBEsol+U DFPT permittivity and Born charges with their ground state (8 atoms, 147 k-points, 256-point k-mesh for the field's response in a reduced basis, 2,400-point k-mesh for the sum of the electric susceptibility, spin-polarised): 5.1 min on 16 vCPUs (AMD EPYC).", "phonopy, phonon spectrum and thermal properties from given force constants (8 atoms): 3 s on 4 vCPUs (AMD EPYC).", "phonopy, phonon density of states from given force constants (8 atoms): 2 s on 4 vCPUs (AMD EPYC).", "phonopy, phonon dispersion from given force constants (8 atoms): 2 s on 4 vCPUs (AMD EPYC).", "Together these used 11 vCPU-hours."]}}